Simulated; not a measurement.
{"formula": "CuAg12Au5", "space_group": "C2/m", "property": "relaxed structure and formation energy", "method": {"name": "r²SCAN", "program": "dft", "known_error": "On alloys and other crystals with few anions or none in our tests, it missed measured formation enthalpies by 0.05 eV per atom and volumes by 1.5% on average. Its competing phases and elements may have used any of our builds. Put on one zero, their energies agreed within 0.13 meV per atom in nine of ten, but about one magnetic run in fifty ended in another state."}, "notes": ["A learned potential took the relaxation's first steps, and DFT finished it. No distortion of lower symmetry was looked for, except any that an order of spins or orbitals brings, so the crystal may be unstable against one.", "The values with spin–orbit coupling rest on a further run, with no atom moved. All the others leave it out.", "The hull is built from a list of measured and predicted phases of these elements, in the same method. Most of those were relaxed by a learned potential and then loosely by DFT, which in a few left the potential's cell as it was.", "In our tests the cohesive energies of 22 transition metals missed by 0.4 eV per atom on average, and a compound carries its elements' errors in proportion.", "The states at the Fermi level are averaged over about 0.1 eV.", "A label such as Ag1 counts that element's sites, in the structure's order.", "The formation energy is relative to fcc Cu, fcc Ag and fcc Au.", "Our list of phases has no other structure of this formula, so none was compared."], "structure": {"cell": {"a": 14.915, "b": 8.662, "c": 5.012, "beta": 108.63}, "sites": [["Cu", "2a", 0, 0, 0], ["Ag", "4g", 0, 0.3279, 0], ["Ag", "4h", 0, 0.1637, 0.5], ["Ag", "8j", 0.1645, 0.1647, 0.3332], ["Ag", "8j", 0.1673, 0.3334, 0.8337], ["Au", "2d", 0, 0.5, 0.5], ["Au", "4i", 0.1615, 0, 0.8393], ["Au", "4i", 0.3328, 0, 0.6683]], "relaxed_in": "r²SCAN", "before_relaxation": {"source": "a calculated one from the Alexandria database", "space_group": "C2/m", "cell": {"a": 15.072, "b": 8.728, "c": 5.133, "beta": 109.13}, "sites": [["Cu", "2a", 0, 0, 0], ["Ag", "4g", 0, 0.3283, 0], ["Ag", "4h", 0, 0.1643, 0.5], ["Ag", "8j", 0.1644, 0.1647, 0.3326], ["Ag", "8j", 0.1673, 0.3335, 0.8331], ["Au", "2d", 0, 0.5, 0.5], ["Au", "4i", 0.1623, 0, 0.8393], ["Au", "4i", 0.3327, 0, 0.6688]]}}, "values": {"formation_energy_eV_per_atom": -0.036, "energy_above_hull_meV_per_atom": 24, "cohesive_energy_eV_per_atom": 3.12, "band_gap_eV": 0.0, "states_at_fermi_level_per_eV_per_atom": 0.23, "unenhanced_sommerfeld_coefficient_mJ_per_K2_per_mol_of_atoms": 0.54, "density_g_per_cm3": 12.68, "volume_Å3_per_atom": 17.04, "magnetic_order": "none", "formation_energy_with_spin_orbit_eV_per_atom": -0.036, "band_gap_with_spin_orbit_eV": 0.0, "states_at_fermi_level_with_spin_orbit_per_eV_per_atom": 0.23, "dimensions_of_bonding": 3, "is_polar": false, "nearest_neighbours_Å": {"Cu–Au": 2.77, "Ag–Ag": 2.83, "Au–Au": 2.88}, "neighbours": {"Cu": "2 Au at 2.77 Å and 10 Ag (2 at 2.84, 4 at 2.87 and 4 at 2.88 Å) [cuboctahedron]", "Ag1 and Ag3": "1 Cu at 2.84 to 2.87 Å, 7 Ag at 2.83 to 2.98 Å and 4 Au at 2.85 to 2.93 Å [cuboctahedron]", "Ag2": "7 Ag at 2.83 to 2.92 Å, 3 Au (2 at 2.84 and 1 at 2.91 Å) and 2 Cu at 2.88 Å [cuboctahedron]", "Ag4": "7 Ag at 2.87 to 2.92 Å and 5 Au at 2.88 to 2.93 Å [cuboctahedron]", "Au1 and Au3": "2 Au at 2.88 to 2.94 Å and 10 Ag at 2.88 to 2.93 Å [cuboctahedron]", "Au2": "1 Cu at 2.77 Å, 10 Ag at 2.84 to 2.93 Å and 1 Au at 2.94 Å [cuboctahedron]"}, "lowest_mixture_of_other_formulas": [{"formula": "Ag3Au", "space_group": "Pm-3m", "share_of_atoms": 0.77, "formation_energy_eV_per_atom": -0.059, "structure_is_from": "the Materials Project"}, {"formula": "Ag4Au3", "space_group": "Immm", "share_of_atoms": 0.156, "formation_energy_eV_per_atom": -0.074, "structure_is_from": "Alexandria"}, {"formula": "Cu3Au", "space_group": "Pm-3m", "share_of_atoms": 0.074, "formation_energy_eV_per_atom": -0.041, "structure_is_from": "the Materials Project"}], "energy_above_that_mixture_meV_per_atom": 24}, "notes_on_the_results": {"notes": ["No lower state came from starting with parallel spins."]}, "run_times": {"relaxation_and_ground_state": ["The learned potential PET-MAD, first guess at the structure, which DFT may not use (18 atoms): 13 s on 4 vCPUs (Intel Xeon).", "r²SCAN single point, 2 runs (18 atoms): 32 s (96 k-points, light settings) and 33 s (36 k-points, spin-polarised) on 4 vCPUs (Intel Xeon).", "r²SCAN single point, 3 runs (18 atoms): from 7 s (96 k-points, spin-polarised, light settings) to 26 s (704 k-points) on 16 vCPUs, summing to 57 s.", "r²SCAN relaxation, 2 runs (18 atoms): 26 s (135 k-points, 5 steps) and 97 s (704 k-points, 4 steps) on 16 vCPUs (Intel Xeon).", "r²SCAN single point with band energies (18 atoms, 144 k-points, bands at 221 k-points): 59 s on 16 vCPUs (Intel Xeon).", "r²SCAN single point with density of states (18 atoms, 60 k-points, 480-point k-mesh for the density of states): 13 s on 16 vCPUs (AMD EPYC).", "r²SCAN+SOC single point with density of states (18 atoms, 60 k-points, 480-point k-mesh for the density of states): 2.2 min on 16 vCPUs (Intel Xeon).", "Together these used 1.8 vCPU-hours."]}}